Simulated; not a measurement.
{"subject": "Segregation of F as an interstitial to the Σ3 (112)[1-10] symmetric tilt boundary of IrAl (CsCl type)", "series": ["Guests as interstitials at the Σ3 (112)[1-10] symmetric tilt boundary of IrAl (CsCl type), in which the guest changes", "F as an interstitial at the grain boundaries of IrAl (CsCl type), in which the boundary changes"], "method": "Plane-wave PAW r²SCAN, at a cutoff of 570 eV, with no spin–orbit coupling, zero-point energy or entropy. The periodic cell has 160 sites and one guest for every 0.88 nm² of the boundary, 9.9 Å from its images. Its size is fixed, and its second boundary, whose atoms are held, is 12.4 Å away. The learned potential PET-MAD proposed forms at the boundary from 63 starts. r²SCAN relaxed 5 of those forms, mostly the likeliest to be lowest. The perfect crystal, in a cell of 128 sites, was searched likewise. Throughout, the perfect crystal included, the guest is an added atom. It may prefer another sort of site, which isn't compared here. A guest beside a vacancy wasn't tried, and a large one may lie lower there. Relaxations ran to 0.015 eV/Å, looser than the program's default, on 4 k-points with a Gaussian smearing of 0.25 eV. Each energy is a single point on 27 k-points, at a smearing of 0.15 eV, with a search for lower electronic states, extrapolated to no smearing. In those the program solves a few k-points and interpolates to the rest, which isn't its default, and the search's trials take a coarser mesh. The other cells' meshes are about as dense. The other methods are such single points on r²SCAN's lowest structures, scaled to their own volume of IrAl: PBEsol (510 eV, lengths × 0.9984) and RPBE (510 eV, lengths × 1.0128). Neighbours are an element's atoms up to 1.25 times as far as its nearest. A segregation energy is a form's energy less that of the guest's lowest form in the perfect crystal, so a negative one means that the boundary binds it. The perfect crystal's lowest form was also relaxed in r²SCAN in a cell of 432 sites. That changes its lowest energy by -0.21 eV in r²SCAN, and the segregation energies count from there. PBEsol and RPBE take r²SCAN's change. Whether the guest would dissolve or precipitate isn't tested.", "known_errors": "In our tests on 6 cases in conducting compounds, twice the area moved the lowest segregation energy by 0.03 eV on average (3% of the mean size, and at most 0.05 eV), and the change in the work of separation by 0.02 eV on average (2% of the mean size, and at most 0.03 eV). Harder searches on other potentials found a form over 0.05 eV lower, in the bulk or at the boundary, in 1 of 20 random cases, and on the faces in 1 of 20. The wider cells were of NiAl, RuAl and TiN, the searches were in those, ZrN and TaN, and neither had a silicide or an antisite. An added guest in a conducting compound has many forms. Perfect IrAl is barely stable against vacancies, and in r²SCAN slightly unstable. ", "lab_check": "Too few measurements could be compared to pass or fail our segregation energies in conducting compounds. Against the only one, a loosely measured free energy in NiAl, r²SCAN bound the guest too strongly, by 438% of the measured size.", "clean_boundary": {"method": "r²SCAN", "crystal": "CsCl type", "sigma": 3, "disorientation_deg": 60.0, "energy_J_m2": 0.603, "excess_volume_A": 0.17, "work_of_separation_J_m2": 4.16, "roomiest_hole_radius_A": 1.9, "roomiest_hole_radius_in_the_bulk_A": 1.67, "repeat_in_coincidence_cells": 1, "found_by": "A search of 1,282 trials on interatomic potentials, ranked by the learned PET-MAD, varied the grains' slide, the boundary's number of atoms and its repeat, at the crystal's composition. r²SCAN relaxed the lowest candidates, and this is the lowest of those that ended soundly, or the simplest that ties with it."}, "in_the_perfect_crystal": [{"form": "interstitial", "r²SCAN": {"nearest_site_of_the_clean_cell_A": 1.54, "guest_to_neighbours_A": {"Al": [1.78, 1.78], "Ir": [2.22, 2.22, 2.57, 2.57]}, "guest_Voronoi_volume_A3": 9.9, "largest_move_of_the_host_A": 0.35, "guest_Bader_charge_e": -0.99}}], "at_the_boundary": [{"form": "interstitial, on the plane", "such_places_per_nm2": 9.11, "r²SCAN": {"nearest_site_of_the_clean_cell_A": 1.49, "guest_to_neighbours_A": {"Al": [1.74, 1.74, 2.13], "Ir": [2.39, 2.79, 2.79]}, "guest_Voronoi_volume_A3": 10.4, "largest_move_of_the_host_A": 0.44, "guest_Bader_charge_e": -1.05, "segregation_energy_eV": -2.22}}, {"form": "interstitial, 1.2 Å from the plane", "such_places_per_nm2": 18.22, "r²SCAN": {"nearest_site_of_the_clean_cell_A": 1.57, "guest_to_neighbours_A": {"Al": [1.81, 1.86], "Ir": [2.12, 2.19]}, "guest_Voronoi_volume_A3": 10.5, "largest_move_of_the_host_A": 0.54, "guest_Bader_charge_e": -0.96, "segregation_energy_eV": -0.84}}, {"form": "interstitial, on the plane", "such_places_per_nm2": 9.11, "r²SCAN": {"nearest_site_of_the_clean_cell_A": 1.17, "guest_to_neighbours_A": {"Al": [1.7], "Ir": [2.17, 2.17, 2.32]}, "guest_Voronoi_volume_A3": 11.6, "largest_move_of_the_host_A": 0.55, "guest_Bader_charge_e": -0.88, "segregation_energy_eV": -0.73}}, {"form": "interstitial, 1.0 Å from the plane", "such_places_per_nm2": 18.22, "r²SCAN": {"nearest_site_of_the_clean_cell_A": 1.57, "guest_to_neighbours_A": {"Al": [1.8, 1.86], "Ir": [2.16, 2.2, 2.66]}, "guest_Voronoi_volume_A3": 10.3, "largest_move_of_the_host_A": 0.45, "guest_Bader_charge_e": -0.97, "segregation_energy_eV": -0.37}}], "lowest_form": {"segregation_energy_eV": {"r²SCAN": -2.22, "PBEsol": -2.03, "RPBE": -1.94}, "agreement": "The methods agree on the sign. In r²SCAN, PBEsol and RPBE the boundary binds the guest. They span 0.28 eV, or 13% of the largest."}, "cohesion": {"method": "The cell is parted at a cut whose work is within 3% of the least that was found for the clean boundary, by 13 Å of vacuum, with a dipole correction, and relaxed. The change in the work of separation is the guest's energy on the faces less that in its lowest form at the boundary (Rice and Wang's measure), so a positive one strengthens it and a negative one embrittles it. This is ideal brittle parting, with no plasticity, and it matters only as far as the guest gathers there. r²SCAN relaxed 5 of the potential's forms on the faces.", "lab_check": "Too few measurements could be compared to pass or fail our changes to cohesion in conducting compounds. r²SCAN had the right sign for 0 of 2 guests that mechanical tests find to strengthen NiAl's boundaries, or for 2 of 2 with the guest left where the cut finds it. No other compound was checked.", "with_the_guest_in_its_lowest_form_on_or_just_under_either_face": {"form": "added, 1.6 Å beyond the outermost plane of a face that ends in Al and Ir", "r²SCAN": {"guest_to_neighbours_A": {"Al": [1.69]}, "largest_move_of_the_host_A": 0.19, "guest_Bader_charge_e": -0.88, "change_in_work_function_eV": 0.5, "segregation_energy_eV": -5.94}, "change_in_work_of_separation_eV_per_guest": {"r²SCAN": -3.73, "PBEsol": -3.69, "RPBE": -3.79}, "at_this_coverage": {"r²SCAN": {"J_m2": -0.68, "percent_of_the_clean_work": -16.4}}, "agreement": "The methods agree on the sign. In r²SCAN, PBEsol and RPBE it lowers the work of separation of the boundary. They span 0.10 eV, or 3% of the largest."}, "with_the_guest_left_where_that_cut_finds_it": "the same form"}, "structure": {"about": "The lowest form at the boundary, relaxed in r²SCAN, in Å, from the guest outwards. The boundary is normal to z.", "cell": [[8.467, 5.185, 0.0], [-8.467, 5.185, 0.0], [0.0, 0.0, 24.784]], "atoms": "F 0.00 0.00 0.00; Al -0.71 -0.42 -1.53; Al -0.71 -0.42 1.53; Al 1.60 1.41 0.00; Ir 1.94 -1.40 0.00; Ir -0.58 2.35 1.38; Ir -0.59 2.35 -1.38; Ir 1.54 0.55 -2.53; Ir 1.54 0.55 2.53; Al -2.69 1.37 0.00; Ir -2.84 -1.26 0.00; Ir -0.58 -2.92 -1.39; Ir -0.58 -2.92 1.39; Al 1.56 -2.03 2.47; Al 1.56 -2.03 -2.47; Ir -2.70 0.55 2.55; Ir -2.70 0.55 -2.56; Al 3.71 -0.32 -1.35; Al 3.71 -0.32 1.35; Al -0.56 1.43 -3.75; Al -0.56 1.43 3.75; Ir -0.57 -1.18 -3.84; Ir -0.57 -1.18 3.84; Al 1.53 -3.85 0.00; Al -2.71 -2.05 2.51; Al -2.71 -2.05 -2.51; Ir 1.52 3.98 0.00; Al 1.54 3.15 -2.51; Al 1.54 3.15 2.51; Ir 3.65 2.27 -1.38; Ir 3.65 2.27 1.38; Al -2.68 3.15 2.51; Al -2.68 3.15 -2.51; Al -4.82 -0.33 1.34; Al -4.82 -0.33 -1.34; Al 1.55 -0.29 -4.98; Al 1.55 -0.29 4.98; Al -0.57 -3.77 -3.76; Al -0.57 -3.77 3.76; Ir 3.66 -1.18 3.79; Ir 3.66 -1.18 -3.80; Al 3.65 1.42 -3.76; Al 3.65 1.42 3.76; Ir -4.75 2.24 1.38; Ir -4.75 2.24 -1.38; Ir -0.57 4.02 3.81; Ir -0.57 4.02 -3.81; Al -2.70 -0.30 4.99; Al -2.70 -0.30 -4.99; Ir 1.54 2.30 5.01; Ir 1.54 2.30 -5.01; Al 5.79 1.37 0.00; Ir 5.83 -1.20 0.00; Ir 1.54 -2.89 -4.99; Ir 1.54 -2.89 4.99; Ir -2.69 2.29 5.00; Ir -2.69 2.29 -5.00; Ir -4.81 -1.17 3.79; Ir -4.81 -1.17 -3.79; Ir -0.58 0.57 6.21; Ir -0.58 0.57 -6.21; Al -4.82 1.42 3.76; Al -4.82 1.42 -3.76; Ir 5.77 0.54 2.55; Ir 5.77 0.54 -2.55; Ir -2.70 -2.89 -4.99; Ir -2.69 -2.90 4.99; Al -0.58 -2.03 6.23; Al -0.58 -2.03 -6.23; Al -0.58 3.16 6.21; Al -0.58 3.16 -6.21; Ir 3.66 0.57 6.21; Ir 3.66 0.57 -6.21; Ir -6.92 0.55 2.54; Ir -6.92 0.55 -2.54; Al 3.66 -2.02 -6.21; Al 3.66 -2.02 6.21; Al 5.77 -0.30 -4.98; Al 5.77 -0.30 4.98; Ir 1.54 -1.15 7.43; Ir 1.54 -1.15 -7.43; Al 1.54 1.44 7.44; Al 1.54 1.44 -7.44; Ir -0.58 -4.61 -6.22; Ir -0.58 -4.61 6.22; Ir -4.81 0.57 6.21; Ir -4.81 0.57 -6.21; Ir -2.70 -1.15 7.43; Ir -2.70 -1.15 -7.43; Al 7.89 -0.32 -1.35; Al 7.89 -0.32 1.35; Al -2.69 1.43 7.43; Al -2.69 1.44 -7.44; Al -4.81 -2.02 6.21; Al -4.81 -2.02 -6.21; Al 1.54 -3.75 -7.43; Al 1.54 -3.75 7.43; Al -6.93 -0.29 4.98; Al -6.93 -0.29 -4.98; Ir 1.54 4.04 7.43; Ir 1.54 4.04 -7.43; Al -0.58 -0.28 8.65; Al -0.58 -0.28 -8.65; Ir -0.58 2.31 8.62; Ir -0.58 2.31 -8.62; Ir -0.58 -2.88 8.63; Ir -0.58 -2.88 -8.63; Al 3.66 -0.28 8.65; Al 3.66 -0.28 -8.65; Ir 5.77 -1.15 -7.43; Ir 5.77 -1.15 7.43; Al 5.77 1.43 7.44; Al 5.77 1.43 -7.44; Ir 3.66 2.31 8.62; Ir 3.66 2.31 -8.62; Ir 3.66 -2.88 8.62; Ir 3.66 -2.88 -8.62; Al -4.81 -0.28 8.65; Al -4.81 -0.28 -8.65; Ir 1.54 0.59 9.87; Ir 1.54 0.59 -9.87; Al 1.54 -2.01 9.90; Al 1.54 -2.01 -9.90; Ir -2.69 0.59 9.87; Ir -2.70 0.59 -9.87; Al -2.69 -2.01 9.90; Al -2.69 -2.01 -9.91; Al 1.54 3.17 9.90; Al 1.54 3.17 -9.90; Al -2.69 3.17 9.90; Al -2.69 3.17 -9.90; Ir -0.58 -1.13 11.03; Ir -0.58 -1.13 -11.03; Al -0.58 1.47 11.06; Al -0.58 1.47 -11.06; Ir 5.77 0.59 9.87; Ir 5.77 0.59 -9.88; Ir 3.66 -1.13 11.03; Ir 3.66 -1.13 -11.03; Al -0.58 -3.71 11.06; Al -0.58 -3.71 -11.06; Al 7.89 -0.28 8.65; Al 7.89 -0.28 -8.65; Al 3.66 1.47 11.06; Al 3.66 1.47 -11.06; Ir -0.58 4.05 11.03; Ir -0.58 4.05 -11.03; Ir -6.93 0.59 9.88; Ir -6.93 0.59 -9.88; Ir -4.81 -1.13 11.03; Ir -4.81 -1.13 -11.03; Al -4.81 1.47 11.06; Al -4.81 1.47 -11.06; Al 1.54 -0.24 12.39; Al -2.69 -0.24 12.39; Ir 1.54 2.35 12.39; Ir 1.54 -2.84 12.39; Ir -2.69 2.35 12.39; Ir -2.69 -2.84 12.39; Al 5.77 -0.24 12.39; Al -6.93 -0.24 12.39"}, "run_times": ["relaxations with the learned potential PET-MAD, which propose the guest's sites, 3 runs (128 to 160 atoms): 137 to 299 s each on 16 vCPUs (AMD EPYC).", "r²SCAN relaxation, 14 runs (128 to 161 atoms): 102 to 593 s each on 8 vCPUs (AMD EPYC, Intel Xeon).", "r²SCAN single point, with a search for lower electronic states, in the DFT code, 3 runs (128 to 161 atoms): 34 to 71 s each on one H200.", "r²SCAN single point, with a search for lower electronic states, in the DFT code, 6 runs (128 to 161 atoms): 322 to 1,176 s each on 16 vCPUs (AMD EPYC).", "PBEsol stresses of the perfect crystal, for its lattice, in the DFT code (2 atoms): 8 s on 16 vCPUs (AMD EPYC).", "PBEsol single point, with a search for lower electronic states, in the DFT code, 3 runs (128 to 161 atoms): 127 to 551 s each on 16 vCPUs (AMD EPYC).", "RPBE stresses of the perfect crystal, for its lattice, in the DFT code (2 atoms): 8 s on 16 vCPUs (AMD EPYC).", "RPBE single point, with a search for lower electronic states, in the DFT code, 2 runs (129 to 161 atoms): 150 to 488 s each on 16 vCPUs (AMD EPYC).", "RPBE single point, with a search for lower electronic states, in the DFT code, 4 runs (128 to 161 atoms): 27 to 40 s each on one H200.", "r²SCAN single point, with a search for lower electronic states, in the DFT code, 5 runs (129 to 433 atoms): 47 to 105 s each on one H100.", "PBEsol single point, with a search for lower electronic states, in the DFT code, 3 runs (160 to 161 atoms): 21 to 35 s each on one H200.", "r²SCAN relaxation (160 atoms): 16 s on one H200.", "r²SCAN relaxation, 5 runs (161 atoms): 512 to 778 s each on 16 vCPUs (AMD EPYC, Intel Xeon).", "r²SCAN relaxation, 2 runs (160 to 433 atoms): 18 to 24 s each on one H100."]}